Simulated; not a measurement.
{"formula": "Ag3SnBr2F6", "space_group": "C2/m", "property": "Bader charges", "method": {"name": "r²SCAN, with Bader's analysis of the density", "program": "our DFT code", "known_error": "In our tests on over 100 crystals, our DFT code's and VASP's mean charges of an element differed by 0.01 e in the median, and by about 0.3 e at most, in perchlorates, where our DFT code's match a calculation with all the electrons."}, "notes": ["Sites are numbered by element in the order of the structure's list, and are given only where an element's atoms differ by 0.05 e or more.", "A Bader charge is not an oxidation state: in a salt it's usually smaller, and in an alloy it also counts how the atoms share the space.", "Our own script averages the atoms' charges, and gives any maximum of the density on a bond between two like atoms of a non-metal or metalloid to those atoms.", "Electrons between the atoms, as in an electride, count as an atom's unless the density has a maximum there.", "The values leave out spin–orbit coupling.", "The remaining notes are on the crystal's structure and ground state.", "Without a U, r²SCAN can turn an insulating oxide or halide with moments into a metal.", "r²SCAN can give a metal moments that are too large, or that the real one lacks, and can choose the wrong order."], "caution": "The crystal's structure or ground state is in some doubt; see the notes after the results.", "values": {"mean_charges_e": {"Ag": 0.78, "Sn": 2.82, "Br": -0.32, "F": -0.75}, "charges_of_unlike_sites_e": {"Ag1": 0.89, "Ag2": 0.72}, "mean_basin_volumes_Å3": {"Ag": 19.0, "Sn": 9.4, "Br": 29.5, "F": 14.9}}, "structure": {"cell": {"a": 13.202, "b": 6.609, "c": 4.932, "beta": 88.42}, "sites": [["Ag", "2a", 0, 0, 0], ["Ag", "4f", 0.25, 0.25, 0.5], ["Sn", "2d", 0, 0.5, 0.5], ["Br", "4i", 0.1884, 0, 0.1377], ["F", "4i", 0.3714, 0, 0.7124], ["F", "8j", 0.0605, 0.2834, 0.723]], "relaxed_in": "r²SCAN", "starting_structure": "a calculated one from the Alexandria database"}, "ground_state": {"method": "r²SCAN", "program": "our DFT code", "energy_above_hull_meV_per_atom": 4, "magnetic_order": "ferromagnetic", "kind_of_order_is_decided_in_this_method": false}, "notes_on_the_results": {"notes": ["The remaining notes are on the crystal's structure and ground state.", "The magnetic order is undecided, since the lowest states are too close to rank with confidence.", "The ground state's Fermi level lies about 0.5 eV below a gap of about 2.0 eV, with 1 hole between them for every 12 atoms."]}, "run_times": {"this_property": ["Our DFT code, r²SCAN single point with Bader charges (12 atoms, 480 k-points, spin-polarised): 90 s on 16 vCPUs (Intel Xeon)."]}}